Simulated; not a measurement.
{"formula": "Ir2CrGe", "space_group": "I4/mmm", "property": "optical response and colour of a metal", "method": {"name": "r²SCAN", "program": "dft", "known_error": "In our tests on 21 metals, its reflectance near 633 nm missed the measured one by 4 percentage points in the median, but by 19 to 28 in copper, TiN and AuAl₂, and in an earlier test by 38 in VN."}, "notes": ["The spectrum is that of independent particles, without local fields or spin–orbit coupling. The free electrons' damping isn't calculated, but taken as 0.1 eV. The transitions between bands are smeared by 0.1 eV, and their lifetimes, which would smooth peaks and dips, are left out.", "A reflectance is a flat surface's at normal incidence, and the colour is that of its mirror reflection in daylight. They and ε are means over polarisations. The film is free-standing and has that mean ε, and the sunlight is AM1.5G. The sphere is far smaller than the wavelength, and a value for a range is a mean over photon energy.", "These are the figures of the magnetic order that is given, and can change much with that order. The plasma energy and colour can be far off if the moments are false.", "The lowest plasmon is taken as the first energy at which ε₁ rises through zero with an ε₂ under 2, or under 5 if that zero is sharp. The strongest peak of energy loss can lie far higher. Over 8 eV ε₁ often grazes zero, so the plasmon can be many eV wide, and another zero could have counted. Its energy hasn't been tested against measurement.", "The remaining notes are on the crystal's structure and ground state.", "r²SCAN puts the magnetic metals Cr, Fe and Co too low in energy beside many of their compounds, so one that has been made can seem unstable, most of all where that element is among its competing phases.", "r²SCAN can give a metal moments that are too large, or that the real one lacks, and can choose the wrong order."], "values": {"unscreened_plasma_energy_of_free_electrons_eV": 2.67, "least_unscreened_plasma_energy_over_polarisations_eV": 2.46, "polarisation_of_plasmon_and_onset": "along c", "lowest_plasmon_eV": 23.1, "interband_onset_eV": null, "reflectance_percent": {"450 nm": 61, "550 nm": 57, "633 nm": 58, "650 nm": 57}, "permittivity_at_633_nm": {"ε1": 18, "ε2": 34}, "interband_ε2": {"0.5 eV": 27, "0.75 eV": 25, "1 eV": 21, "1.25 eV": 23, "1.5 eV": 28, "2 eV": 34, "3 eV": 29, "5 eV": 10}, "colour_CIELAB": {"L*": 81, "a*": 2, "b*": -3, "C*": 3}, "sunlight_absorbed_by_an_opaque_piece_percent": 43, "daylight_through_a_10_nm_film_percent": 12, "width_of_hyperbolic_range_eV": 0.0, "absorption_of_a_small_sphere_in_water_um2_per_um3": {"400 to 700 nm": 7.0, "700 to 1350 nm": 2.2}, "mean_interband_ε2_from_800_to_2500_nm": 24}, "structure": {"cell": {"a": 3.943, "c": 7.12}, "sites": [["Ir", "4d", 0, 0.5, 0.25], ["Cr", "2a", 0, 0, 0], ["Ge", "2b", 0, 0, 0.5]], "relaxed_in": "r²SCAN", "starting_structure": "a calculated one from the Alexandria database"}, "ground_state": {"method": "r²SCAN", "program": "dft", "energy_above_hull_meV_per_atom": 12, "magnetic_order": "antiferromagnetic"}, "notes_on_the_results": {"notes": ["The free electrons' plasma energy is 2.67 eV (2.5 across c and 3.0 along c). The plasmon is given for light polarised along c, where the crystal conducts best. That polarisation's ε₁ first rises through zero at 0.39 eV, but with an ε₂ of 49 that is too damped to count as a plasmon. The lowest zero that is sharp, or has little loss, is the plasmon at 23.10 eV.", "Up to 8 eV, the mean ε₂ of the transitions between bands has a local peak of 37 at 1.7 eV. For light polarised along c, the ε₂ of the transitions between bands is already over 1 at 0.3 eV, the lowest energy that is looked at, so no onset is given. A clear window, in which it stays under 1 just above the plasmon, is looked for only where the plasmon lies under 5 eV.", "At 633 nm, depending on the polarisation, it reflects 56% across c and 61% along c, a contrast of 5 points.", "The absorption of a small sphere of it in water has no strong, clear peak between 0.5 and 5 eV, but rises to 54 μm² per μm³ by 5 eV. The sphere's plasmon needs ε₁ near −3.5 and a small ε₂.", "From 5.51 eV to 6.67 eV, ε₁ is negative for one polarisation and positive for another, and that is the widest of several such stretches. But to count as hyperbolic it has to be larger in size than ε₂ in both, and no such range is 0.05 eV wide. Within that stretch it comes nearest at 5.64 eV, where ε is 0.75 + 8.2i across c and −3.3 + 8.3i along c."]}, "run_times": {"this_property": ["r²SCAN single point with independent-particle optics (8 atoms, 810 k-points, 405-point k-mesh for the optics, 129 bands, k·p interpolation between the k-points, spin-polarised): 2.3 min on 4 vCPUs (AMD EPYC)."]}}